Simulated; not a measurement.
{"formula": "K3Na2ZnF9", "space_group": "P-3m1", "property": "plasma frequency and Fermi velocity", "method": {"name": "r²SCAN", "program": "The DFT code and BoltzTraP2 26.3.1", "known_error": "In our tests on 28 metals, its plasma frequencies missed the measured ones by 13% in the median and were mostly too high, most of all in the magnets Fe and FeSn, at 1.7 and 2.6 times the measured."}, "notes": ["BoltzTraP2 interpolated the bands from 306 irreducible k-points. The sums over the Fermi surface are at 300 K, without spin–orbit coupling. The plasma frequency is Drude's, unscreened. All electrons are taken to have one mean free path λ, which isn't calculated. Correlations that make electrons heavier are left out.", "These are the figures of the magnetic order that is given, and can change much with that order.", "The remaining notes are on the crystal's structure and ground state.", "Without a U, r²SCAN can turn an insulating oxide or halide with moments into a metal.", "r²SCAN can give a metal moments that are too large, or that the real one lacks, and can choose the wrong order."], "caution": "The crystal's structure or ground state is in some doubt; see the notes after the results.", "structure": {"cell": {"a": 5.833, "c": 7.41}, "sites": [["K", "1a", 0, 0, 0], ["K", "2d", "1/3", "2/3", 0.3129], ["Na", "2d", "1/3", "2/3", 0.8157], ["Zn", "1b", 0, 0, 0.5], ["F", "3e", 0.5, 0, 0], ["F", "6i", 0.1543, 0.8457, 0.6481]], "relaxed_in": "r²SCAN", "starting_structure": "a calculated one from the Alexandria database"}, "values": {"plasma_frequency_eV": 0.74, "rms_fermi_velocity_1e5_m_per_s": 0.57, "resistivity_times_mean_free_path_1e-16_ohm_m2": 58.0, "lowest_plasma_frequency_eV": 0.27, "highest_plasma_frequency_eV": 0.89, "resistivity_times_mean_free_path_along_best_axis_1e-16_ohm_m2": 41.7, "resistivity_times_mean_free_path_along_worst_axis_1e-16_ohm_m2": 264, "spin_polarisation_of_current_percent": -100}, "ground_state": {"method": "r²SCAN", "program": "dft", "energy_above_hull_meV_per_atom": 45, "magnetic_order": "ferromagnetic"}, "notes_on_the_results": {"notes": ["The plasma frequency is 0.89 eV in the ab plane and 0.27 along c, with a root mean square of 0.74.", "The resistivity times λ is 41.7 × 10⁻¹⁶ Ω m² in the ab plane and 264 along c, with a harmonic mean of 58.0.", "The mean plasma frequency is 0.00 eV for the majority spin and 0.74 eV for the minority spin, which add in squares. In these sums the two spins have 0.00 and 0.93 states per eV and atom. With one relaxation time, the current's spin polarisation is 100%, in favour of the minority spin.", "The remaining notes are on the crystal's structure and ground state.", "The Zn ions lie on a symmetry axis and, by a rough count from the net moment, may have their d level partly filled. Uniform strains that split it led to no clearly lower state, but no run started from a Jahn–Teller distortion that alternates from ion to ion. So r²SCAN could have missed a gap that needs such a distortion, or an order of the orbitals or charges.", "The ground state's Fermi level lies about 0.2 eV below a gap of about 7.0 eV, with 2 holes between them for every 15 atoms."]}, "run_times": {"this_property": ["r²SCAN single point with band energies, 5 runs (15 atoms, 525 k-points, spin-polarised): from 25 s (bands at 101 k-points) to 48 s (bands at 306 k-points) on 16 vCPUs (Intel Xeon), summing to 3.0 min.", "BoltzTraP2, band interpolation and Boltzmann transport, 3 runs (15 atoms, 5 bands): from 3 s (55 irreducible k-points) to 3 s (306 irreducible k-points) on 4 vCPUs (AMD EPYC), summing to 9 s.", "Together these used 49 vCPU-minutes."]}}